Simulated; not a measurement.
{"formula": "TiFeGa2", "space_group": "P4/mmm", "property": "relaxed structure and formation energy", "method": {"name": "r²SCAN", "program": "dft", "known_error": "On magnetic metals in our tests, it missed measured formation enthalpies by 0.08 eV per atom and volumes by 2% on average. Its competing phases and elements may have used any of our builds. Put on one zero, their energies agreed within 0.13 meV per atom in nine of ten, but about one magnetic run in fifty ended in another state."}, "notes": ["A learned potential took the relaxation's first steps, and DFT finished it. No distortion of lower symmetry was looked for, except any that an order of spins or orbitals brings, so the crystal may be unstable against one.", "The hull is built from a list of measured and predicted phases of these elements, in the same method. Most of those were relaxed by a learned potential and then loosely by DFT, which in a few left the potential's cell as it was.", "In our tests the cohesive energies of 22 transition metals missed by 0.4 eV per atom on average, and a compound carries its elements' errors in proportion.", "The states at the Fermi level are averaged over about 0.1 eV.", "The formation energy is relative to ω-Ti (lower in r²SCAN than its usual form), ferromagnetic bcc Fe and α-Ga.", "Our list of phases has no other structure of this formula, so none was compared.", "r²SCAN puts the magnetic metals Cr, Fe and Co too low in energy beside many of their compounds, so one that has been made can seem unstable, most of all where that element is among its competing phases. In our tests, the formation energies of CoSb, Co₂P, Zr₂Co, HfCo₂, FeGe, FeSi and Cr₃Si lay about 0.1 to 0.2 eV per atom above measured ones, but those of Pt's alloys with Cr or Fe (CrPt₃, FePt, FePt₃ and Fe₃Pt) lay about as far below.", "r²SCAN can give a metal moments that are too large, or that the real one lacks, and can choose the wrong order."], "structure": {"cell": {"a": 3.843, "c": 3.885}, "sites": [["Ti", "1a", 0, 0, 0], ["Fe", "1c", 0.5, 0.5, 0], ["Ga", "2e", 0, 0.5, 0.5]], "relaxed_in": "r²SCAN", "before_relaxation": {"source": "a calculated one from the Alexandria database", "space_group": "P4/mmm", "cell": {"a": 3.837, "c": 3.914}, "sites": [["Ti", "1a", 0, 0, 0], ["Fe", "1c", 0.5, 0.5, 0], ["Ga", "2e", 0, 0.5, 0.5]]}}, "values": {"formation_energy_eV_per_atom": -0.36, "energy_above_hull_meV_per_atom": 15, "cohesive_energy_eV_per_atom": 4.12, "band_gap_eV": 0.0, "states_at_fermi_level_per_eV_per_atom": 0.27, "unenhanced_sommerfeld_coefficient_mJ_per_K2_per_mol_of_atoms": 0.65, "density_g_per_cm3": 7.04, "volume_Å3_per_atom": 14.34, "magnetic_order": "antiferromagnetic", "kind_of_order_is_decided_in_this_method": true, "net_moment_μB_per_formula_unit": 0.0, "dimensions_of_bonding": 3, "is_polar": false, "nearest_neighbours_Å": {"Ga–Ga": 2.72, "Ti–Fe": 2.72}, "neighbours": {"Ti": "4 Fe at 2.72 Å and 8 Ga at 2.73 Å [cuboctahedron]", "Fe": "4 Ti at 2.72 Å and 8 Ga at 2.73 Å [cuboctahedron]", "Ga": "4 Ga at 2.72 Å, 4 Ti at 2.73 Å and 4 Fe at 2.73 Å [cuboctahedron]"}, "shortest_distances_of_other_pairs_Å": {"Ti–Ti": 3.84, "Fe–Fe": 3.84}, "lowest_mixture_of_other_formulas": [{"formula": "Ti2Ga3", "space_group": "P4/m", "share_of_atoms": 0.417, "formation_energy_eV_per_atom": -0.507, "structure_is_from": "the Materials Project"}, {"formula": "Fe3Ga", "space_group": "Pm-3m", "share_of_atoms": 0.333, "formation_energy_eV_per_atom": -0.126, "structure_is_from": "the Materials Project"}, {"formula": "TiGa2", "space_group": "I4_1/amd", "share_of_atoms": 0.25, "formation_energy_eV_per_atom": -0.483, "structure_is_from": "the Materials Project"}], "energy_above_that_mixture_meV_per_atom": 15}, "notes_on_the_results": {"notes": ["Its electrons could fill whole bands, but these overlap the next by at least 1.01 eV."]}, "run_times": {"relaxation_and_ground_state": ["The learned potential PET-OMat, first guess at the structure, which DFT may not use (4 atoms): 7 s on 4 vCPUs (Intel Xeon).", "r²SCAN single point, 12 runs: from 4 s (8 atoms, 294 k-points, spin-polarised, light settings) to 19 s (8 atoms, 320 k-points, spin-polarised, light settings) on 4 vCPUs, summing to 1.9 min.", "r²SCAN single point (8 atoms, 800 k-points, spin-polarised): 26 s on 16 vCPUs (Intel Xeon).", "r²SCAN relaxation (4 atoms, 640 k-points, spin-polarised, 4 steps): 25 s on 4 vCPUs (Intel Xeon).", "r²SCAN relaxation, 3 runs (spin-polarised): from 11 s (8 atoms, 320 k-points, 6 steps) to 30 s (4 atoms, 3,456 k-points, 4 steps) on 16 vCPUs, summing to 56 s.", "r²SCAN single point with band energies (8 atoms, 9×9×9 k-mesh, bands at 163 k-points, spin-polarised): 9 s on 16 vCPUs (AMD EPYC).", "Together these used 34 vCPU-minutes."]}}